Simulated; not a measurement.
{"formula": "TaNb5Sb2", "space_group": "P-4m2", "property": "Mössbauer parameters", "of": {"nucleus": "121Sb"}, "method": {"name": "r²SCAN", "program": "dft", "known_error": "In our tests its isomer shifts missed 16 measured ones by 0.5 mm/s on average, and its quadrupole couplings missed 83 measured ones of various elements, three of them Sb's, by 10% in the median."}, "notes": ["The parameters are for atoms at rest. Velocities are for the γ ray of 37.13 keV. The coupling is eQVzz, for the ground level's tabulated quadrupole moment Q of −543 mb (Stone, IAEA, INDC(NDS)-0833, 2021).", "The isomer shift is against InSb, from the density at the nucleus by a straight line that is fitted to the measured shifts of 16 sites. In our tests that line put InSb itself at +0.47 mm/s, and not at zero. How well it ranks similar crystals hasn't been tested.", "Spin–orbit coupling is left out, which can move the gradients at and beside Ta and Sb. In our tests it moved some heavy elements' by next to nothing, and Bi's in Bi₂Se₃ by over half.", "Where the asymmetry is near 1, the signs and Vzz's axis say little."], "values": {"sites": {"Sb": {"isomer_shift_mm_per_s": 3.39, "quadrupole_coupling_mm_per_s": 0.4, "Vzz_1e21_V_per_m2": -0.91, "asymmetry": 0.85, "Vzz_axis": "at right angles to c"}}}, "structure": {"cell": {"a": 5.274, "c": 5.288}, "sites": [["Ta", "1a", 0, 0, 0], ["Nb", "1d", 0, 0, 0.5], ["Nb", "4k", 0.2496, 0.5, 0.2487], ["Sb", "2g", 0, 0.5, 0.7493]], "relaxed_in": "r²SCAN", "starting_structure": "a calculated one from the Open Quantum Materials Database"}, "ground_state": {"method": "r²SCAN", "program": "dft", "energy_above_hull_meV_per_atom": 1, "magnetic_order": "none"}, "notes_on_the_results": {"notes": ["By Löwdin's projections, Sb's valence shell holds 1.35 s and 3.48 p electrons, of which the p orbital along the axis of Vzz holds 1.16 electrons, and the two across it 1.16 each on average. These counts move charge from anions to cations, so they compare only between sites with like neighbours, and to about 0.03 electron. In our tests an imbalance of under 0.2 electron followed the gradient poorly. In a few test crystals an s electron was worth about −19 mm/s of shift, and a p electron +1."]}, "run_times": {"this_property": ["r²SCAN single point with electric field gradients (8 atoms, 2,662 k-points): 20 s on 16 vCPUs (AMD EPYC).", "r²SCAN single point with electric field gradients (8 atoms, 1,296 k-points): 39 s on 4 vCPUs (AMD EPYC).", "r²SCAN single point (8 atoms, 588 k-points): 32 s on 4 vCPUs (AMD EPYC).", "Together these used 10 vCPU-minutes."]}}